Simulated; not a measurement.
{"formula": "GeS2", "space_group": "I-42d", "property": "band gap", "method": {"name": "HSE06, without phonons or spin–orbit coupling, but for the values that name the coupling", "program": "dft", "known_error": "In our tests on 150 semiconductors to which it gave 1 to 4 eV, HSE06 missed the measured gap by 0.3 eV on average, and was up to about 1 eV too narrow in ionic ones."}, "notes": ["HSE06's band edges were sought on its k-mesh, at points where the ground state's bands lie at or near their edges, and where its own levels pointed to a narrower gap. So a place that symmetry doesn't fix is usually taken from those bands, and is only rough.", "Coordinates of k are in the reciprocal axes of the conventional cell.", "The remaining notes are on the crystal's structure and ground state.", "The measured crystal that matches it was made under high pressure, and may be only metastable at normal pressure.", "A real form can lie above another if it is made at high pressure or temperature. DFT can also misrank two forms, as r²SCAN puts rutile above anatase, and hcp Co above bcc."], "caution": "The crystal's structure or ground state is in some doubt; see the notes after the results.", "values": {"band_gap_eV": 3.7, "gap_type": "indirect", "valence_top_at": "Γ", "conduction_bottom_at": "near k = (0, 0, 0.92)", "least_direct_gap_eV": 3.85, "least_direct_gap_at": "Γ", "band_gap_with_spin_orbit_eV": 3.69}, "measured": ["Measured on GeS2 (phase not stated): band gap 3.4 eV.", "Measured on GeS2 (amorphous): optical gap 3.2 eV (298 K, approximate).", "Measured on GeS2 (amorphous, glass): optical gap 3.2 eV (approximate)."], "structure": {"cell": {"a": 5.676, "c": 9.021}, "sites": [["Ge", "4a", 0, 0, 0], ["S", "8d", 0.2282, 0.25, 0.125]], "relaxed_in": "r²SCAN", "starting_structure": "a measured one from the Crystallography Open Database"}, "ground_state": {"method": "r²SCAN", "program": "dft", "energy_above_hull_meV_per_atom": 7, "band_gap_eV": 2.97, "magnetic_order": "none"}, "notes_on_the_results": {"notes": ["The gap with spin–orbit coupling is HSE06's, less the 0.01 eV that the coupling takes from the gap in r²SCAN on this structure.", "The remaining notes are on the crystal's structure and ground state.", "Its volume ends 6% larger than in the measured structure from which it began, which is beyond the usual error.", "The crystal lies 7 meV per atom above another structure of this formula, a measured one (COD 2106673) in space group P2_1/c, whose strongest bonds, judged by their lengths, form layers."]}, "run_times": {"this_property": ["HSE06 single point with band energies (6 atoms, 75 k-points, bands at 7 k-points): 26 s on 16 vCPUs (AMD EPYC).", "r²SCAN+SOC single point with band energies (6 atoms, 75 k-points, with a search for the band edges): 18 s on 16 vCPUs (AMD EPYC).", "Together these used 12 vCPU-minutes.", "Of these, the runs added for a study of the band edges with spin–orbit coupling used 4.8 vCPU-minutes."]}}